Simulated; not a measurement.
{"formula": "CdCr2Se4", "space_group": "Fd-3m", "property": "the elastic constants, and the bulk, shear and Young's moduli, in a hybrid", "method": {"name": "small strains in a hybrid, starting from the crystal as relaxed in B3LYP", "program": "dft", "run_in": "B3LYP", "as_run": ["The DFT code strained the relaxed crystal in B3LYP. Its stresses aren't corrected for its coarse k-mesh, since r²SCAN may not hold this insulator's state."], "in_general": "The crystal is strained slightly along each independent direction, in the hybrid that relaxed it and its own magnetic order. Each cell's atoms are relaxed on a coarse k-mesh, and r²SCAN's change of stress on a fine one corrects for that, except in a magnetic or correlated insulator, or where a strain nearly closes r²SCAN's gap. The moduli are Hill's means at 0 K. The DFT code relaxes the crystal and each strained cell's atoms, and gives the stresses. Our own scripts combine them and fit the constants."}, "caution": "Some of these results are doubtful; see the notes after them.", "structure": {"origin_choice": 2, "cell": {"a": 10.974}, "sites": [["Cd", "8a", 0.125, 0.125, 0.125], ["Cr", "16d", 0.5, 0.5, 0.5], ["Se", "32e", 0.2649, 0.2649, 0.2649]], "relaxed_in": "B3LYP", "starting_structure": "a measured one from the Crystallography Open Database"}, "values": {"bulk_modulus_in_GPa": 65, "shear_modulus_in_GPa": 30, "Young's_modulus_in_GPa": 77}, "notes_on_the_results": {"notes": ["The DFT code strained the relaxed crystal in B3LYP. Its stresses aren't corrected for its coarse k-mesh, since r²SCAN may not hold this insulator's state.", "Elastic constants in GPa (atoms relaxed under strains of about 1%): C₁₁ = 92.4, C₁₂ = 51.5, C₄₄ = 38.2.", "A polycrystal, by Hill's mean: bulk modulus 65.1 GPa, shear modulus 29.7 GPa, Young's modulus 77.4 GPa, Poisson's ratio 0.30."]}, "run_times": {"this_calculation": ["B3LYP relaxation in a fixed cell for the elastic constants, 3 runs (14 atoms, 3×3×3 k-mesh, spin-polarised): from 2.5 min (3 steps) to 8.1 min (5 steps) on 16 vCPUs (AMD EPYC), summing to 17 min."]}}